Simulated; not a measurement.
{"formula": "In2Nb3F9", "space_group": "C2/m", "property": "spin–orbit splittings at the band edges", "method": {"name": "r²SCAN with spin–orbit coupling", "program": "dft", "known_error": "In our tests on 11 semiconductors with no atom heavier than tellurium, r²SCAN's split-off energies were typically 5% under the measured ones (in Carrier and Wei, arXiv:cond-mat/0403409), while its gaps are usually too narrow, and its spin splittings have had only one test against measurement (Sakano et al., arXiv:1205.3005)."}, "notes": ["The bands, and so the gap, were made self-consistent with spin–orbit coupling, with no atom moved.", "The crystal has an inversion, which with time reversal keeps every level twofold, so no band's spins are split.", "Coordinates of k are in the reciprocal axes of the conventional cell.", "The remaining notes are on the crystal's structure and ground state.", "The gap of a halide in r²SCAN is typically 25 to 35% too narrow, by our tests."], "caution": "The crystal's structure or ground state is in some doubt; see the notes after the results.", "values": {"r²SCAN_gap_without_the_coupling_eV": 1.55, "r²SCAN_gap_with_the_coupling_eV": 1.52, "valence_top_at": "Γ", "conduction_bottom_at": "zone-boundary point k = (0, 1, 0)", "valence_spin_splitting_meV": 0, "valence_spin_splitting_coefficient_α_eV_Å": 0, "conduction_spin_splitting_meV": 0, "conduction_spin_splitting_coefficient_α_eV_Å": 0}, "structure": {"cell": {"a": 10.106, "b": 13.072, "c": 7.924, "beta": 110.01}, "sites": [["In", "8j", 0.1104, 0.1439, 0.3646], ["Nb", "4i", 0.3906, 0, 0.1615], ["Nb", "8j", 0.1221, 0.3956, 0.1452], ["F", "4g", 0, 0.2743, 0], ["F", "4i", 0.2661, 0, 0.3287], ["F", "4i", 0.2342, 0, 0.6859], ["F", "8j", -0.0118, 0.3856, 0.6751], ["F", "8j", 0.2514, 0.1127, 1.015], ["F", "8j", 0.2494, 0.2845, 0.3301]], "relaxed_in": "r²SCAN", "starting_structure": "a calculated one from the Alexandria database"}, "ground_state": {"method": "r²SCAN", "program": "dft", "energy_above_hull_meV_per_atom": 53, "magnetic_order": "none"}, "notes_on_the_results": {"notes": ["Without the coupling, neither edge is a threefold level that lies clear of the other bands, so no split-off energy is given.", "The remaining notes are on the crystal's structure and ground state.", "The crystal's relaxation moved far from the starting structure."]}, "run_times": {"this_property": ["r²SCAN+SOC single point with band energies (28 atoms, 3×3×3 k-mesh, with a search for the band edges over many further k-points): 21 s on 16 vCPUs (AMD EPYC)."]}}